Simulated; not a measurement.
{"formula": "Li2PtBr6", "space_group": "P-31m", "property": "relaxed structure and formation energy", "method": {"name": "r²SCAN+rVV10", "program": "dft", "known_error": "On layered crystals in our tests, it missed measured formation enthalpies by 0.08 eV per atom and volumes by 1.9% on average. Its competing phases and elements may have used any of our builds. Put on one zero, their energies agreed within 0.13 meV per atom in nine of ten, but about one magnetic run in fifty ended in another state."}, "notes": ["A learned potential took the relaxation's first steps, and DFT finished it. No distortion of lower symmetry was looked for, except any that an order of spins or orbitals brings, so the crystal may be unstable against one.", "The values with spin–orbit coupling rest on a further run, with no atom moved. All the others leave it out.", "The hull is built from a list of measured and predicted phases of these elements, in the same method. Most of those were relaxed by a learned potential and then loosely by DFT, which in a few left the potential's cell as it was.", "In our tests the cohesive energies of 22 transition metals missed by 0.4 eV per atom on average, and a compound carries its elements' errors in proportion.", "The formation energy is relative to bcc Li, fcc Pt and solid Br₂.", "In our tests on compounds of Rh, Ir, Pd, Pt or Au with oxygen or a halogen, the gap in r²SCAN+rVV10 was typically 30 to 50% narrower than HSE06's, which may itself be too wide."], "structure": {"cell": {"a": 6.504, "c": 6.27}, "sites": [["Li", "2c", "1/3", "2/3", 0], ["Pt", "1a", 0, 0, 0], ["Br", "6k", 0.3109, 0, 0.2313]], "relaxed_in": "r²SCAN+rVV10", "before_relaxation": {"source": "a calculated one, made by putting other elements into a structure from the Materials Project or the Crystallography Open Database and relaxing it with the learned potential PET-OMat", "space_group": "P-31m", "cell": {"a": 6.662, "c": 6.963}, "sites": [["Li", "2c", "1/3", "2/3", 0], ["Pt", "1a", 0, 0, 0], ["Br", "6k", 0.3067, 0, 0.2083]]}}, "values": {"formation_energy_eV_per_atom": -0.987, "energy_above_hull_meV_per_atom": 0, "cohesive_energy_eV_per_atom": 3.02, "band_gap_eV": 1.83, "gap_is_direct": false, "least_direct_gap_eV": 1.92, "density_g_per_cm3": 4.98, "volume_Å3_per_atom": 25.52, "magnetic_order": "none", "formation_energy_with_spin_orbit_eV_per_atom": -0.984, "band_gap_with_spin_orbit_eV": 1.79, "least_direct_gap_with_spin_orbit_eV": 1.89, "dimensions_of_bonding": 2, "is_polar": false, "nearest_neighbours_Å": {"Pt–Br": 2.49, "Li–Br": 2.67}, "neighbours": {"Li": "6 Br at 2.67 Å [LiBr₆ octahedron, angles 83 to 93°]", "Pt": "6 Br at 2.49 Å [PtBr₆ octahedron]", "Br": "1 Pt at 2.49 Å and 2 Li at 2.67 Å"}, "shortest_distances_of_other_pairs_Å": {"Li–Li": 3.75, "Li–Pt": 3.75}, "lowest_mixture_of_other_formulas": [{"formula": "PtBr4", "space_group": "Pbca", "share_of_atoms": 0.556, "formation_energy_eV_per_atom": -0.318, "structure_is_by_analogy": true}, {"formula": "LiBr", "space_group": "Fm-3m", "share_of_atoms": 0.444, "formation_energy_eV_per_atom": -1.736, "structure_is_from": "the Materials Project"}], "energy_above_that_mixture_meV_per_atom": -39}, "notes_on_the_results": {"notes": ["Through its 6 Br, Li shares edges with 3 Li and 3 Pt. Through its 6 Br, Pt shares edges with 6 Li.", "The strongest bonds, judged by their lengths, form layers, and the shortest contact between those is Br–Br at 3.93 Å.", "Learned potentials relaxed some other structures of this formula and put them higher, and DFT didn't calculate them. The nearest is in space group Fm-3m, and is estimated to lie about 225 meV per atom higher.", "The relaxed crystal is itself among the listed phases, one built by analogy with a form of Li₂UBr₆.", "No moments survive from a start with parallel spins.", "The band gap is indirect, from M to L. The least direct gap lies at M."]}, "run_times": {"relaxation_and_ground_state": ["r²SCAN+rVV10 single point, 2 runs (9 atoms): 8 s (36 k-points) and 15 s (4×4×4 k-mesh, spin-polarised) on 4 vCPUs (Intel Xeon).", "r²SCAN+rVV10 relaxation (9 atoms, 4×4×4 k-mesh, 7 steps): 21 s on 4 vCPUs (Intel Xeon).", "r²SCAN+rVV10 relaxation (9 atoms, 192 k-points, 2 steps): 5 s on 16 vCPUs (Intel Xeon).", "r²SCAN+rVV10 single point with band energies (9 atoms, 4×4×4 k-mesh, bands at 62 k-points): 17 s on 4 vCPUs (Intel Xeon).", "r²SCAN+rVV10 single point with band energies (9 atoms, 4×4×4 k-mesh, bands at 69 k-points): 6 s on 16 vCPUs (AMD EPYC).", "r²SCAN+rVV10+SOC single point with band energies (9 atoms, 36 k-points, bands at 10 k-points): 5 s on 16 vCPUs (AMD EPYC).", "Together these used 8.3 vCPU-minutes."]}}